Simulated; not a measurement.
{"formula": "NaBeN", "space_group": "Cmce", "property": "electric field gradients and quadrupole couplings", "method": {"name": "r²SCAN", "program": "dft", "known_error": "In our tests on 74 crystals, 83 quadrupole couplings of various elements lay typically 10% from the measured ones, and within 25% four times in five, though small ones can be far off."}, "notes": ["The gradients are for atoms at rest. Vzz is the tensor's principal value of largest size. A coupling is the size of eQVzz/h, for the isotope's tabulated quadrupole moment Q (Stone, IAEA, INDC(NDS)-0833, 2021).", "The remaining notes are on the crystal's structure and ground state.", "The gap in r²SCAN is typically 20 to 30% too narrow, by our tests."], "structure": {"cell": {"a": 8.116, "b": 5.638, "c": 5.657}, "sites": [["Na", "8d", 0.1756, 0, 0], ["Be", "8f", 0, 0.1299, 0.3695], ["N", "8f", 0, 0.1656, 0.6636]], "relaxed_in": "r²SCAN", "starting_structure": "a calculated one, made by putting other elements into a structure from the Materials Project or the Crystallography Open Database and relaxing it with the learned potential PET-OMat"}, "values": {"sites": {"Na": {"Vzz_1e21_V_per_m2": -0.28, "asymmetry": 0.17, "Vzz_axis": "at 70° to its shortest bond (to N)", "isotope": "23Na", "quadrupole_coupling_size_MHz": 0.706, "highest_NQR_line_MHz": 0.354}, "Be": {"Vzz_1e21_V_per_m2": 1.25, "asymmetry": 0.15, "isotope": "9Be", "quadrupole_coupling_size_MHz": 1.6, "highest_NQR_line_MHz": 0.804}, "N": {"Vzz_1e21_V_per_m2": 3.97, "asymmetry": 0.28, "isotope": "14N", "quadrupole_coupling_size_MHz": 1.96, "highest_NQR_line_MHz": 1.61}}}, "ground_state": {"method": "r²SCAN", "program": "dft", "energy_above_hull_meV_per_atom": 0, "magnetic_order": "none"}, "notes_on_the_results": {"notes": ["The remaining notes are on the crystal's structure and ground state.", "The crystal's relaxation began in space group P2_1/c with 12 atoms in the primitive cell, and ended within 0.03 Å of the higher symmetry of space group Cmce."]}, "run_times": {"this_property": ["r²SCAN single point with electric field gradients (12 atoms, 300 k-points): 11 s on 4 vCPUs (Intel Xeon)."]}}